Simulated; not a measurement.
{"formula": "AgCl", "space_group": "Fm-3m", "property": "the elastic constants, and the bulk, shear and Young's moduli", "method": {"name": "small strains, starting from the crystal as relaxed in LAK", "program": "VASP 6.6.1", "run_in": "LAK", "as_run": ["VASP strained the relaxed crystal, in LAK."], "in_general": "The cell is strained slightly along each independent direction, its atoms are relaxed, and the elastic constants are read from the stresses, in the ground state's own method and magnetic order. The moduli are Hill's means for a dense polycrystal at 0 K. They say how a perfect crystal gives at first, and nothing of when it yields or breaks. Our DFT code, VASP or ABINIT gives the forces and stresses, and our own scripts fit the constants to them. Outside our DFT code they also relax the atoms, and they correct VASP's stress for its cutoff."}, "notes": ["VASP strained the relaxed crystal, in LAK."], "structure": {"cell": {"a": 5.681}, "sites": [["Ag", "4a", 0, 0, 0], ["Cl", "4b", 0.5, 0.5, 0.5]], "relaxed_in": "LAK", "starting_structure": "a measured one from the Crystallography Open Database"}, "values": {"bulk_modulus_in_GPa": 46, "shear_modulus_in_GPa": 9, "Young's_modulus_in_GPa": 26}, "notes_on_the_results": {"notes": ["Elastic constants in GPa (atoms relaxed under strains of about 1%): C₁₁ = 63.7, C₁₂ = 37.5, C₄₄ = 7.1.", "A polycrystal, by Hill's mean: bulk modulus 46.2 GPa, shear modulus 9.1 GPa, Young's modulus 25.7 GPa, Poisson's ratio 0.41."]}, "run_times": {"this_calculation": ["The learned potential PET-OMat, finite-difference Hessian to precondition DFT's relaxation, 2 runs (2 atoms): 1 s each on 4 vCPUs (AMD EPYC).", "VASP, LAK relaxation in a fixed cell for the elastic constants, 2 runs (2 atoms, 7×7×7 k-mesh, 1 step): 22 to 24 s each on 4 vCPUs (AMD EPYC).", "Together these used 3.2 vCPU-minutes."]}}